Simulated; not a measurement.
{"formula": "Hf3CuN", "space_group": "Cmcm", "property": "optical response and colour of a metal", "method": {"name": "r²SCAN", "program": "dft", "known_error": "In our tests on 21 metals, its reflectance near 633 nm missed the measured one by 4 percentage points in the median, but by 19 to 28 in copper, TiN and AuAl₂, and in an earlier test by 38 in VN."}, "notes": ["The spectrum is that of independent particles, without local fields or spin–orbit coupling. The free electrons' damping isn't calculated, but taken as 0.1 eV. The transitions between bands are smeared by 0.1 eV, and their lifetimes, which would smooth peaks and dips, are left out.", "A reflectance is a flat surface's at normal incidence, and the colour is that of its mirror reflection in daylight. They and ε are means over polarisations. The film is free-standing and has that mean ε, and the sunlight is AM1.5G. The sphere is far smaller than the wavelength, and a value for a range is a mean over photon energy.", "r²SCAN puts the filled d bands of Cu too high, so any transitions from them begin too low, in a true metal by some tenths of an eV.", "The lowest plasmon is taken as the first energy at which ε₁ rises through zero with an ε₂ under 2, or under 5 if that zero is sharp. The strongest peak of energy loss can lie far higher. Over 8 eV ε₁ often grazes zero, so the plasmon can be many eV wide, and another zero could have counted. Its energy hasn't been tested against measurement."], "values": {"unscreened_plasma_energy_of_free_electrons_eV": 3.4, "least_unscreened_plasma_energy_over_polarisations_eV": 2.65, "polarisation_of_plasmon_and_onset": "along a", "lowest_plasmon_eV": 16.13, "interband_onset_eV": null, "reflectance_percent": {"450 nm": 43, "550 nm": 52, "633 nm": 52, "650 nm": 52}, "permittivity_at_633_nm": {"ε1": 1.3, "ε2": 20}, "interband_ε2": {"0.5 eV": 36, "0.75 eV": 26, "1 eV": 25, "1.25 eV": 25, "1.5 eV": 22, "2 eV": 19, "3 eV": 8.7, "5 eV": 7.6}, "colour_CIELAB": {"L*": 77, "a*": -3, "b*": 9, "C*": 9}, "sunlight_absorbed_by_an_opaque_piece_percent": 47, "daylight_through_a_10_nm_film_percent": 27, "width_of_hyperbolic_range_eV": 0.0, "absorption_of_a_small_sphere_in_water_um2_per_um3": {"400 to 700 nm": 19, "700 to 1350 nm": 5.6}, "mean_interband_ε2_from_800_to_2500_nm": 25}, "structure": {"cell": {"a": 3.289, "b": 11.037, "c": 8.716}, "sites": [["Hf", "4c", 0, 0.0566, 0.25], ["Hf", "8f", 0, 0.3695, 0.0542], ["Cu", "4c", 0, 0.7502, 0.25], ["N", "4a", 0, 0, 0]], "relaxed_in": "r²SCAN", "starting_structure": "a calculated one from the Alexandria database"}, "ground_state": {"method": "r²SCAN", "program": "dft", "energy_above_hull_meV_per_atom": 0, "magnetic_order": "none"}, "notes_on_the_results": {"notes": ["The free electrons' plasma energy is 3.40 eV (4.4 along a, 2.9 along b and 2.6 along c). The plasmon is given for light polarised along a, where the crystal conducts best. That polarisation's ε₁ first rises through zero at 1.38 eV, but with an ε₂ of 20 that is too damped to count as a plasmon. The lowest zero that is sharp, or has little loss, is the plasmon at 16.13 eV.", "Up to 8 eV, the mean ε₂ of the transitions between bands has a local peak of 9.5 at 4.0 eV. For light polarised along a, the ε₂ of the transitions between bands is already over 1 at 0.3 eV, the lowest energy that is looked at, so no onset is given. A clear window, in which it stays under 1 just above the plasmon, is looked for only where the plasmon lies under 5 eV.", "At 633 nm, depending on the polarisation, it reflects 54% along a, 50% along b and 52% along c, a contrast of 4 points.", "The absorption of a small sphere of it in water has no strong, clear peak between 0.5 and 5 eV, but rises to 49 μm² per μm³ by 5 eV. The sphere's plasmon needs ε₁ near −3.5 and a small ε₂.", "From 0.55 eV to 1.37 eV, ε₁ is negative for one polarisation and positive for another, and that is the widest of several such stretches. But to count as hyperbolic it has to be larger in size than ε₂ in both, and no such range is 0.05 eV wide. Within that stretch it comes nearest at 0.76 eV, where ε is −15 + 27i along a, 2.0 + 36i along b and 12 + 22i along c."]}, "run_times": {"this_property": ["r²SCAN single point with independent-particle optics (10 atoms, 432 k-points, 216-point k-mesh for the optics, 182 bands, k·p interpolation between the k-points): 3.0 min on 4 vCPUs (AMD EPYC)."]}}